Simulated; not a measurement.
{"formula": "La3SbO7", "space_group": "Cmcm", "property": "spin–orbit splittings at the band edges", "method": {"name": "r²SCAN with spin–orbit coupling", "program": "dft", "known_error": "In our tests on 11 semiconductors with no atom heavier than tellurium, r²SCAN's split-off energies were typically 5% under the measured ones (in Carrier and Wei, arXiv:cond-mat/0403409), while its gaps are usually too narrow, and its spin splittings have had only one test against measurement (Sakano et al., arXiv:1205.3005)."}, "notes": ["The bands, and so the gap, were made self-consistent with spin–orbit coupling, with no atom moved.", "The crystal has an inversion, which with time reversal keeps every level twofold, so no band's spins are split.", "Coordinates of k are in the reciprocal axes of the conventional cell.", "The remaining notes are on the crystal's structure and ground state.", "A crystal with this formula and space group has been made, but this one began from another, predicted structure, and needn't have the same arrangement of atoms.", "The gap in r²SCAN is typically 20 to 30% too narrow, by our tests."], "caution": "The crystal's structure or ground state is in some doubt; see the notes after the results.", "values": {"r²SCAN_gap_without_the_coupling_eV": 3.59, "r²SCAN_gap_with_the_coupling_eV": 3.59, "valence_top_at": "zone-boundary point k = (0, 1, 0)", "conduction_bottom_at": "Γ", "valence_spin_splitting_meV": 0, "valence_spin_splitting_coefficient_α_eV_Å": 0, "conduction_spin_splitting_meV": 0, "conduction_spin_splitting_coefficient_α_eV_Å": 0}, "structure": {"cell": {"a": 7.762, "b": 11.089, "c": 7.835}, "sites": [["La", "4a", 0, 0, 0], ["La", "8g", 0.2357, 0.2648, 0.25], ["Sb", "4b", 0, 0.5, 0], ["O", "4c", 0, 0.1335, 0.25], ["O", "4c", 0, 0.4447, 0.25], ["O", "4c", 0, 0.8717, 0.25], ["O", "16h", 0.1873, 0.3791, 0.5266]], "relaxed_in": "r²SCAN", "starting_structure": "a calculated one from the Alexandria database"}, "ground_state": {"method": "r²SCAN", "program": "dft", "energy_above_hull_meV_per_atom": 5, "magnetic_order": "none"}, "notes_on_the_results": {"notes": ["Without the coupling, neither edge is a threefold level that lies clear of the other bands, so no split-off energy is given.", "The remaining notes are on the crystal's structure and ground state.", "The crystal lies 5 meV per atom above another structure of this formula, one from the Materials Project in space group Cmcm too but with its atoms arranged differently."]}, "run_times": {"this_property": ["r²SCAN+SOC single point with band energies (22 atoms, 36 k-points, with a search for the band edges over many further k-points): 26 s on 16 vCPUs (AMD EPYC)."]}}